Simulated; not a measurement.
{"formula": "CaZr(BO3)2", "space_group": "R-3", "property": "electric field gradients and quadrupole couplings", "method": {"name": "r²SCAN", "program": "dft", "known_error": "In our tests on 74 crystals, 83 quadrupole couplings of various elements lay typically 10% from the measured ones, and within 25% four times in five, though small ones can be far off."}, "notes": ["The gradients are for atoms at rest. Vzz is the tensor's principal value of largest size. A coupling is the size of eQVzz/h, for the isotope's tabulated quadrupole moment Q (Stone, IAEA, INDC(NDS)-0833, 2021).", "The remaining notes are on the crystal's structure and ground state.", "The gap in r²SCAN is typically 20 to 30% too narrow, by our tests."], "caution": "Some of these results are doubtful; see the notes after them.", "structure": {"cell": {"a": 4.938, "c": 16.123}, "sites": [["Ca", "3a", 0, 0, 0], ["Zr", "3b", 0, 0, 0.5], ["B", "6c", 0, 0, 0.2436], ["O", "18f", 0.0331, 0.2937, 0.2441]], "relaxed_in": "r²SCAN", "starting_structure": "a calculated one, made by putting other elements into a structure from the Materials Project or the Crystallography Open Database and relaxing it with the learned potential PET-OMat"}, "values": {"sites": {"Ca": {"Vzz_1e21_V_per_m2": -1.26, "asymmetry": 0.0, "isotope": "43Ca", "quadrupole_coupling_size_MHz": 1.25, "highest_NQR_line_MHz": 0.267}, "Zr": {"Vzz_1e21_V_per_m2": -3.42, "asymmetry": 0.0, "isotope": "91Zr", "quadrupole_coupling_size_MHz": 14.5, "highest_NQR_line_MHz": 4.36}, "B": {"Vzz_1e21_V_per_m2": 2.73, "asymmetry": 0.0, "Vzz_axis": "along c", "isotope": "11B", "quadrupole_coupling_size_MHz": 2.68, "highest_NQR_line_MHz": 1.34}, "O": {"Vzz_1e21_V_per_m2": -5.43, "asymmetry": 1.0, "isotope": "17O", "quadrupole_coupling_size_MHz": 3.36, "highest_NQR_line_MHz": 0.889}}}, "ground_state": {"method": "r²SCAN", "program": "dft", "energy_above_hull_meV_per_atom": 9, "magnetic_order": "none"}, "notes_on_the_results": {"notes": ["By Löwdin's projections, B's p orbital along the axis of Vzz holds 0.52 electrons, and the two across it 0.64 each on average. These counts move charge from anions to cations, so they compare only between sites with like neighbours, and to about 0.03 electron. In our tests an imbalance of under 0.2 electron followed the gradient poorly.", "Where the asymmetry is near 1, Vzz's sign and axis say little."]}, "run_times": {"this_property": ["r²SCAN single point with electric field gradients (10 atoms, 432 k-points): 9 s on 4 vCPUs (AMD EPYC).", "r²SCAN single point (10 atoms, 432 k-points): 10 s on 4 vCPUs (AMD EPYC).", "Together these used 76 vCPU-seconds."]}}